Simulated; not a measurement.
{"material": "amorphous Si₀.₈Ta₀.₂O₂.₁ on GaSb", "family": "amorphous insulators on silicon, germanium and other cubic channels", "design": {"channel": "GaSb", "host": "Si", "guest": "Ta", "share": 0.2, "nitrogen": 0}, "what": "one periodic stack of amorphous Si₀.₈Ta₀.₂O₂.₁ and GaSb(001), with two interfaces", "formula": "Ga48Ta10O117Sb40Si40", "method": "A stack is periodic, with two abrupt interfaces on GaSb(001), and has no native oxide, interlayer, hydrogen or fixed charge. Both of the channel's faces end in Ga. The insulator has just enough extra anions to take the electrons of the faces' cut bonds. The insulator was melted and quenched between the faces by the learned potential PET-MAD, with every mass set to 25 u, under restraints that keep the channel whole, its back bonds free of anions, the anions apart and the film unpolarised. Then r²SCAN relaxed it for up to about eight steps at one k-point, with the channel's inner planes held, and lined up the two sides by the potentials at their atoms. The insulator's edges are medians over 6 cells of the glass alone, which PET-MAD quenched and r²SCAN relaxed. They are from PBE0 with 1/ε∞ of exact exchange, in one snapshot of PET-MAD's zero-point and 300 K vibrations. The channel's edges are HSE06's at r²SCAN's lattice, with the valence edge raised as spin–orbit coupling raises r²SCAN's. The code is our DFT code, but for the channel's lattice and spin–orbit shift and the glass's ε∞, which are VASP's.", "check_against_measurements": {"summary": "This method failed its check, against internal photoemission from one group on 12 channels and photoemission from seven groups on silicon. Between channels, a change in the insulator's conduction edge over the channel's valence edge was 0.68 eV off (root mean square), where 0.5 was allowed and predicting no change gives 0.70. A change of insulator was 0.69 eV off for electrons, against 0.64, and 0.87 for holes, against 0.92. Without silica, both were about twice as far off as predicting no change. Against internal photoemission, the conduction edges of insulators other than silica lay 0.5 eV too low on silicon, on average, and 0.5 eV too high on germanium. Barriers for holes were 0.7 eV too high on average, and Al₂O₃'s and HfO₂'s on silicon 0.9 to 2.3 eV too high. Nine of the alloy channels weren't compared, SiGe among them. The channel's gap, which the barrier for electrons subtracts, is unchecked, as are the density, the permittivity and the bonds.", "properties": {}}, "caveats": ["The potential feels no long-range field, and it sets where the ions near the interface end up, and so the interface's dipole. Melting eight pairs again in r²SCAN moved their mean barriers by up to 0.7 eV, and the standard errors leave that out.", "A stack has a gap if r²SCAN gives it over 0.3 eV at its one k-point. The others are averaged in, and the mean is unsound if they are the majority.", "By our own rule, a cell is partly crystallised if its cations' strongest Bragg peak is over half a perfect crystal's. Glassy ones have 0.15 to 0.4 of it, and some lie between.", "The hybrid's gaps of these glasses can miss those of real films by about 2 eV either way. Silica's is 9.9 eV against a measured 8.9 (Afanas'ev and Stesmans, 2000)."], "this_stack": {"electron_barrier_ev": 2.68, "hole_barrier_ev": 5.048, "r2scan_gap_at_one_k_point_ev": 1.081}, "mean_of_all_stacks": {"electron_barrier_ev": 2.719, "hole_barrier_ev": 5.01, "percent_with_a_gap": 90.0}, "partly_crystallised": false, "strongest_bragg_peak_of_the_cations": 0.171, "mean_atom_of_the_channel_faces": {"bonds_to_insulator_anions": 1.812, "bonds_to_insulator_cations": 0.0, "bonds_along_the_face": 0.0, "share_with_under_four_bonds": 0.188}, "largest_force_left_ev_angstrom": 0.085, "quench_ps": 13.8, "structure_from_learned_potential": {"lattice_angstrom": [[12.272, 0.0, 0.0], [0.0, 12.272, 0.0], [0.0, 0.0, 33.496]], "sites_fractional": [["Ga", 0.0266, 0.0165, 0.4624], ["Ga", 0.2261, 0.2055, 0.4626], ["Ga", 0.0345, 0.5354, 0.4466], ["Ga", 0.2204, 0.7235, 0.4541], ["Ga", 0.5023, 0.0377, 0.4641], ["Ga", 0.7854, 0.2774, 0.4603], ["Ga", 0.4681, 0.4875, 0.4602], ["Ga", 0.7554, 0.7443, 0.4543], ["Sb", 0.1298, 0.3642, 0.4153], ["Sb", 0.373, 0.1268, 0.4108], ["Sb", 0.1268, 0.8805, 0.4117], ["Sb", 0.3723, 0.6256, 0.4111], ["Sb", 0.6278, 0.3812, 0.4167], ["Sb", 0.88, 0.1246, 0.416], ["Sb", 0.6261, 0.8929, 0.4188], ["Sb", 0.8778, 0.6284, 0.4064], ["Ga", 0.9989, 0.2498, 0.368], ["Ga", 0.2509, 1.0, 0.3657], ["Ga", 0.0043, 0.7585, 0.365], ["Ga", 0.2511, 0.4957, 0.3673], ["Ga", 0.505, 0.2575, 0.3682], ["Ga", 0.7521, 0.0019, 0.3687], ["Ga", 0.5045, 0.7564, 0.3698], ["Ga", 0.7443, 0.4972, 0.3662], ["Sb", 0.125, 0.125, 0.3206], ["Sb", 0.375, 0.375, 0.3206], ["Sb", 0.125, 0.625, 0.3206], ["Sb", 0.375, 0.875, 0.3206], ["Sb", 0.625, 0.125, 0.3206], ["Sb", 0.875, 0.375, 0.3206], ["Sb", 0.625, 0.625, 0.3206], ["Sb", 0.875, 0.875, 0.3206], ["Ga", 0.0, 0.0, 0.2748], ["Ga", 0.25, 0.25, 0.2748], ["Ga", 0.0, 0.5, 0.2748], ["Ga", 0.25, 0.75, 0.2748], ["Ga", 0.5, 0.0, 0.2748], ["Ga", 0.75, 0.25, 0.2748], ["Ga", 0.5, 0.5, 0.2748], ["Ga", 0.75, 0.75, 0.2748], ["Sb", 0.125, 0.375, 0.229], ["Sb", 0.375, 0.125, 0.229], ["Sb", 0.125, 0.875, 0.229], ["Sb", 0.375, 0.625, 0.229], ["Sb", 0.625, 0.375, 0.229], ["Sb", 0.875, 0.125, 0.229], ["Sb", 0.625, 0.875, 0.229], ["Sb", 0.875, 0.625, 0.229], ["Ga", 0.0, 0.25, 0.1832], ["Ga", 0.25, 0.0, 0.1832], ["Ga", 0.0, 0.75, 0.1832], ["Ga", 0.25, 0.5, 0.1832], ["Ga", 0.5, 0.25, 0.1832], ["Ga", 0.75, 0.0, 0.1832], ["Ga", 0.5, 0.75, 0.1832], ["Ga", 0.75, 0.5, 0.1832], ["Sb", 0.125, 0.125, 0.1374], ["Sb", 0.375, 0.375, 0.1374], ["Sb", 0.125, 0.625, 0.1374], ["Sb", 0.375, 0.875, 0.1374], ["Sb", 0.625, 0.125, 0.1374], ["Sb", 0.875, 0.375, 0.1374], ["Sb", 0.625, 0.625, 0.1374], ["Sb", 0.875, 0.875, 0.1374], ["Ga", 0.0036, 0.998, 0.0915], ["Ga", 0.2506, 0.2482, 0.0894], ["Ga", 0.0063, 0.4942, 0.09], ["Ga", 0.2545, 0.744, 0.0931], ["Ga", 0.4947, 0.0016, 0.0904], ["Ga", 0.7564, 0.2499, 0.0913], ["Ga", 0.5012, 0.4985, 0.0909], ["Ga", 0.7564, 0.7449, 0.0933], ["Sb", 0.1382, 0.3783, 0.0414], ["Sb", 0.3662, 0.1175, 0.0404], ["Sb", 0.1267, 0.8628, 0.049], ["Sb", 0.3789, 0.6284, 0.0462], ["Sb", 0.6332, 0.3778, 0.0461], ["Sb", 0.8988, 0.1395, 0.0462], ["Sb", 0.6306, 0.8732, 0.0505], ["Sb", 0.8738, 0.6184, 0.0472], ["Ga", 0.0058, 0.2739, 0.9918], ["Ga", 0.2464, 0.9659, 0.997], ["Ga", 0.9882, 0.7533, 0.0027], ["Ga", 0.2815, 0.4944, 0.9961], ["Ga", 0.5351, 0.22, 0.0074], ["Ga", 0.7482, 0.0218, 0.0152], ["Ga", 0.5226, 0.7398, 0.0031], ["Ga", 0.7085, 0.5471, 0.0025], ["Si", 0.7517, 0.9082, 0.5958], ["Si", 0.6097, 0.4319, 0.7934], ["O", 0.304, 0.5783, 0.7394], ["O", 0.061, 0.0441, 0.727], ["O", 0.0853, 0.9558, 0.8697], ["O", 0.639, 0.7132, 0.7721], ["Si", 0.2973, 0.8063, 0.5942], ["O", 0.2506, 0.8266, 0.825], ["O", 0.7863, 0.9132, 0.5485], ["O", 0.6012, 0.6281, 0.6208], ["O", 0.5258, 0.8115, 0.9405], ["O", 0.3542, 0.2991, 0.7618], ["O", 0.0786, 0.8755, 0.7772], ["Si", 0.034, 0.0012, 0.7717], ["Si", 0.2718, 0.5682, 0.8696], ["O", 0.7327, 0.8919, 0.8141], ["Si", 0.7801, 0.9687, 0.777], ["Si", 0.2403, 0.3372, 0.741], ["O", 0.4063, 0.9705, 0.4963], ["Si", 0.0574, 0.7278, 0.582], ["Si", 0.1858, 0.7995, 0.7835], ["O", 0.3257, 0.9993, 0.6873], ["O", 0.2244, 0.1148, 0.8685], ["Ta", 0.0795, 0.8827, 0.919], ["O", 0.4337, 0.0436, 0.6266], ["O", 0.7167, 0.2865, 0.508], ["Si", 0.9323, 0.0752, 0.6098], ["O", 0.2632, 0.0748, 0.5829], ["O", 0.5161, 0.3797, 0.9019], ["O", 0.5485, 0.1716, 0.7241], ["Ta", 0.7364, 0.6171, 0.8529], ["O", 0.4805, 0.7701, 0.4947], ["O", 0.1856, 0.7527, 0.5766], ["Ta", 0.3862, 0.8997, 0.7187], ["Si", 0.64, 0.8175, 0.913], ["O", 0.8879, 0.3581, 0.9789], ["O", 0.1699, 0.2312, 0.7304], ["O", 0.2669, 0.8023, 0.4959], ["O", 0.8572, 0.1736, 0.5944], ["Ta", 0.867, 0.4437, 0.9332], ["O", 0.8427, 0.3498, 0.6369], ["O", 0.1275, 0.4831, 0.6027], ["O", 0.3474, 0.6782, 0.8711], ["O", 0.7854, 0.6043, 0.5694], ["Ta", 0.624, 0.0744, 0.9341], ["O", 0.6638, 0.3739, 0.6936], ["Si", 0.6253, 0.6122, 0.7405], ["O", 0.188, 0.578, 0.671], ["O", 0.1535, 0.3129, 0.8779], ["Si", 0.3481, 0.3462, 0.5209], ["O", 0.9422, 0.351, 0.8937], ["O", 0.4955, 0.9709, 0.749], ["O", 0.6423, 0.9449, 0.8995], ["O", 0.2002, 0.8017, 0.9014], ["O", 0.5532, 0.5204, 0.7637], ["Si", 0.8808, 0.6249, 0.5365], ["O", 0.4002, 0.5489, 0.6696], ["Si", 0.9003, 0.862, 0.5319], ["Si", 0.1487, 0.4052, 0.5649], ["Si", 0.264, 0.2404, 0.8745], ["O", 0.2735, 0.232, 0.5163], ["Si", 0.0397, 0.2665, 0.8984], ["O", 0.8128, 0.6935, 0.8125], ["O", 0.6312, 0.9508, 0.6075], ["O", 0.7117, 0.3752, 0.7701], ["O", 0.0047, 0.5237, 0.9407], ["O", 0.7879, 0.5554, 0.9579], ["O", 0.7693, 0.008, 0.9563], ["O", 0.1522, 0.5945, 0.889], ["O", 0.1361, 0.9738, 0.9565], ["Si", 0.1044, 0.6052, 0.9349], ["O", 0.3628, 0.387, 0.4756], ["Si", 0.3925, 0.3843, 0.921], ["O", 0.5891, 0.6196, 0.9878], ["Si", 0.5567, 0.0862, 0.7605], ["O", 0.2111, 0.1199, 0.6521], ["Si", 0.9342, 0.4009, 0.519], ["Ta", 0.0974, 0.1523, 0.6874], ["O", 0.9529, 0.9355, 0.4986], ["O", 0.7415, 0.5539, 0.7301], ["O", 0.3751, 0.8509, 0.5593], ["O", 0.4967, 0.5547, 0.508], ["O", 0.4674, 0.3241, 0.5403], ["O", 0.0646, 0.4183, 0.5277], ["Si", 0.2894, 0.5248, 0.6947], ["O", 0.4555, 0.2993, 0.6578], ["O", 0.9906, 0.0896, 0.6522], ["O", 0.9196, 0.3304, 0.4792], ["O", 0.5721, 0.6545, 0.7006], ["O", 0.063, 0.2313, 0.9445], ["Si", 0.104, 0.0778, 0.853], ["O", 0.5604, 0.235, 0.9529], ["O", 0.3824, 0.4146, 0.9677], ["O", 0.0454, 0.6774, 0.6267], ["Si", 0.4241, 0.2617, 0.8003], ["O", 0.6573, 0.5012, 0.8315], ["O", 0.983, 0.8328, 0.5689], ["O", 0.5602, 0.1142, 0.5683], ["O", 0.623, 0.1365, 0.6436], ["O", 0.1256, 0.1065, 0.4942], ["O", 0.6861, 0.0589, 0.7679], ["Si", 0.2974, 0.7993, 0.8691], ["Si", 0.8348, 0.8908, 0.9503], ["O", 0.9886, 0.4947, 0.6621], ["O", 0.1147, 0.6327, 0.4716], ["O", 0.6056, 0.7094, 0.5514], ["O", 0.7253, 0.3697, 0.9198], ["O", 0.8706, 0.3847, 0.7136], ["O", 0.8812, 0.3646, 0.5606], ["O", 0.175, 0.4329, 0.7668], ["Si", 0.8109, 0.2973, 0.5936], ["O", 0.3314, 0.4736, 0.8937], ["Si", 0.7443, 0.7829, 0.7856], ["O", 0.3412, 0.2667, 0.8369], ["Si", 0.933, 0.3777, 0.6707], ["Si", 0.7497, 0.4209, 0.7262], ["O", 0.6605, 0.6548, 0.4779], ["O", 0.8512, 0.9724, 0.6169], ["O", 0.2759, 0.8321, 0.7489], ["O", 0.0128, 0.1565, 0.8721], ["Si", 0.2231, 0.5548, 0.7778], ["O", 0.2715, 0.396, 0.6991], ["Si", 0.6164, 0.303, 0.9156], ["O", 0.6262, 0.0955, 0.9943], ["O", 0.2729, 0.4219, 0.5497], ["O", 0.2695, 0.5379, 0.8224], ["Si", 0.5576, 0.0604, 0.6117], ["Si", 0.3015, 0.0302, 0.6328], ["O", 0.7468, 0.7805, 0.6081], ["O", 0.7431, 0.7984, 0.942], ["O", 0.3859, 0.8857, 0.8868], ["O", 0.477, 0.0273, 0.936], ["O", 0.5601, 0.1526, 0.491], ["O", 0.4845, 0.1427, 0.7955], ["O", 0.0511, 0.7319, 0.9482], ["O", 0.9026, 0.0155, 0.7803], ["Si", 0.4264, 0.9045, 0.9325], ["O", 0.0321, 0.0705, 0.5754], ["O", 0.8603, 0.7416, 0.5116], ["Ta", 0.1573, 0.1385, 0.5532], ["O", 0.0969, 0.0745, 0.8047], ["O", 0.8381, 0.5564, 0.8823], ["O", 0.374, 0.7169, 0.6172], ["O", 0.9227, 0.8954, 0.9151], ["O", 0.6474, 0.1817, 0.8941], ["O", 0.0285, 0.2875, 0.6744], ["O", 0.2639, 0.9034, 0.6248], ["O", 0.3456, 0.8835, 0.9688], ["O", 0.0025, 0.6328, 0.5546], ["O", 0.1538, 0.6705, 0.7803], ["Si", 0.0875, 0.5572, 0.6405], ["Si", 0.3816, 0.8487, 0.5107], ["Ta", 0.5946, 0.2373, 0.5367], ["O", 0.6823, 0.2948, 0.584], ["O", 0.8939, 0.8689, 0.9922], ["Ta", 0.4824, 0.6682, 0.654], ["O", 0.3365, 0.2646, 0.9139], ["O", 0.1342, 0.2749, 0.5772], ["O", 0.4462, 0.8057, 0.6826], ["O", 0.6473, 0.7239, 0.8788], ["Si", 0.5591, 0.67, 0.5082], ["O", 0.2026, 0.5871, 0.9654], ["Si", 0.6854, 0.678, 0.5875], ["O", 0.5225, 0.3464, 0.8089], ["O", 0.7898, 0.8568, 0.7482], ["O", 0.887, 0.5227, 0.506], ["Ta", 0.5766, 0.2519, 0.6771]]}, "structure_after_r2scan": {"lattice_angstrom": [[12.272, 0.0, 0.0], [0.0, 12.272, 0.0], [0.0, 0.0, 33.496]], "sites_fractional": [["Ga", 0.0218, 0.0123, 0.4606], ["Ga", 0.2199, 0.2059, 0.4615], ["Ga", 0.0324, 0.537, 0.4468], ["Ga", 0.2179, 0.7243, 0.4534], ["Ga", 0.4971, 0.038, 0.4625], ["Ga", 0.7794, 0.2731, 0.4604], ["Ga", 0.466, 0.4861, 0.4604], ["Ga", 0.7471, 0.7428, 0.4511], ["Sb", 0.1255, 0.3648, 0.4159], ["Sb", 0.3669, 0.1274, 0.4104], ["Sb", 0.1249, 0.8791, 0.4108], ["Sb", 0.3707, 0.6243, 0.4115], ["Sb", 0.6251, 0.3801, 0.4179], ["Sb", 0.8773, 0.1237, 0.4159], ["Sb", 0.6238, 0.8954, 0.418], ["Sb", 0.8758, 0.6277, 0.4061], ["Ga", 0.9972, 0.249, 0.3678], ["Ga", 0.2493, 0.9983, 0.3649], ["Ga", 0.0025, 0.7575, 0.3644], ["Ga", 0.25, 0.4947, 0.3673], ["Ga", 0.5036, 0.2568, 0.3683], ["Ga", 0.7522, 0.0014, 0.3677], ["Ga", 0.503, 0.755, 0.3695], ["Ga", 0.7425, 0.4952, 0.3662], ["Sb", 0.125, 0.125, 0.3206], ["Sb", 0.375, 0.375, 0.3206], ["Sb", 0.125, 0.625, 0.3206], ["Sb", 0.375, 0.875, 0.3206], ["Sb", 0.625, 0.125, 0.3206], ["Sb", 0.875, 0.375, 0.3206], ["Sb", 0.625, 0.625, 0.3206], ["Sb", 0.875, 0.875, 0.3206], ["Ga", 0.0, 0.0, 0.2748], ["Ga", 0.25, 0.25, 0.2748], ["Ga", 0.0, 0.5, 0.2748], ["Ga", 0.25, 0.75, 0.2748], ["Ga", 0.5, 0.0, 0.2748], ["Ga", 0.75, 0.25, 0.2748], ["Ga", 0.5, 0.5, 0.2748], ["Ga", 0.75, 0.75, 0.2748], ["Sb", 0.125, 0.375, 0.229], ["Sb", 0.375, 0.125, 0.229], ["Sb", 0.125, 0.875, 0.229], ["Sb", 0.375, 0.625, 0.229], ["Sb", 0.625, 0.375, 0.229], ["Sb", 0.875, 0.125, 0.229], ["Sb", 0.625, 0.875, 0.229], ["Sb", 0.875, 0.625, 0.229], ["Ga", 0.0, 0.25, 0.1832], ["Ga", 0.25, 0.0, 0.1832], ["Ga", 0.0, 0.75, 0.1832], ["Ga", 0.25, 0.5, 0.1832], ["Ga", 0.5, 0.25, 0.1832], ["Ga", 0.75, 0.0, 0.1832], ["Ga", 0.5, 0.75, 0.1832], ["Ga", 0.75, 0.5, 0.1832], ["Sb", 0.125, 0.125, 0.1374], ["Sb", 0.375, 0.375, 0.1374], ["Sb", 0.125, 0.625, 0.1374], ["Sb", 0.375, 0.875, 0.1374], ["Sb", 0.625, 0.125, 0.1374], ["Sb", 0.875, 0.375, 0.1374], ["Sb", 0.625, 0.625, 0.1374], ["Sb", 0.875, 0.875, 0.1374], ["Ga", 0.0022, 0.9985, 0.091], ["Ga", 0.2502, 0.247, 0.0886], ["Ga", 0.0063, 0.4933, 0.0896], ["Ga", 0.2537, 0.7443, 0.0929], ["Ga", 0.4926, 0.0018, 0.09], ["Ga", 0.7562, 0.2505, 0.0909], ["Ga", 0.5021, 0.4962, 0.091], ["Ga", 0.7576, 0.7433, 0.0931], ["Sb", 0.1329, 0.3737, 0.0399], ["Sb", 0.3614, 0.1141, 0.0383], ["Sb", 0.1237, 0.8608, 0.0478], ["Sb", 0.3729, 0.6206, 0.0461], ["Sb", 0.6308, 0.3742, 0.0446], ["Sb", 0.8939, 0.1368, 0.0441], ["Sb", 0.6282, 0.87, 0.0504], ["Sb", 0.8708, 0.6138, 0.0455], ["Ga", 0.9995, 0.2689, 0.9895], ["Ga", 0.2372, 0.9636, 0.994], ["Ga", 0.9861, 0.7497, 0.0023], ["Ga", 0.2759, 0.4875, 0.995], ["Ga", 0.5337, 0.2125, 0.0068], ["Ga", 0.7419, 0.0182, 0.0144], ["Ga", 0.5199, 0.7304, 0.0064], ["Ga", 0.7073, 0.5411, 0.0001], ["Si", 0.7487, 0.9031, 0.5938], ["Si", 0.6007, 0.4293, 0.7931], ["O", 0.3019, 0.5705, 0.7367], ["O", 0.054, 0.0424, 0.7248], ["O", 0.0686, 0.9471, 0.8671], ["O", 0.6252, 0.7152, 0.7689], ["Si", 0.2903, 0.8011, 0.5919], ["O", 0.2465, 0.8218, 0.8217], ["O", 0.7832, 0.91, 0.5466], ["O", 0.5972, 0.6262, 0.6189], ["O", 0.5167, 0.8059, 0.9388], ["O", 0.3503, 0.3012, 0.7608], ["O", 0.0774, 0.8718, 0.773], ["Si", 0.0294, 0.9963, 0.7694], ["Si", 0.2638, 0.56, 0.8672], ["O", 0.7209, 0.893, 0.8101], ["Si", 0.7743, 0.9651, 0.7728], ["Si", 0.237, 0.3328, 0.7384], ["O", 0.4107, 0.9719, 0.4982], ["Si", 0.0514, 0.7227, 0.5805], ["Si", 0.1849, 0.7964, 0.7796], ["O", 0.3246, 0.9959, 0.6828], ["O", 0.215, 0.102, 0.8683], ["Ta", 0.0676, 0.8732, 0.9168], ["O", 0.4283, 0.0366, 0.6214], ["O", 0.7152, 0.2773, 0.5096], ["Si", 0.9249, 0.0744, 0.607], ["O", 0.2564, 0.0701, 0.5804], ["O", 0.5102, 0.3684, 0.9013], ["O", 0.5496, 0.1751, 0.7179], ["Ta", 0.7345, 0.6128, 0.8522], ["O", 0.4757, 0.7681, 0.4928], ["O", 0.1794, 0.7469, 0.5741], ["Ta", 0.3862, 0.897, 0.7144], ["Si", 0.6341, 0.8102, 0.9142], ["O", 0.8796, 0.3491, 0.9744], ["O", 0.1711, 0.2236, 0.7283], ["O", 0.2641, 0.8107, 0.4933], ["O", 0.8482, 0.1695, 0.5896], ["Ta", 0.8626, 0.4368, 0.9295], ["O", 0.8383, 0.336, 0.6368], ["O", 0.1201, 0.4781, 0.602], ["O", 0.3376, 0.6709, 0.8683], ["O", 0.7789, 0.5979, 0.5676], ["Ta", 0.6193, 0.0678, 0.9328], ["O", 0.6537, 0.3771, 0.6894], ["Si", 0.6114, 0.609, 0.7399], ["O", 0.1777, 0.5699, 0.6708], ["O", 0.1509, 0.3025, 0.874], ["Si", 0.3422, 0.3443, 0.5206], ["O", 0.9421, 0.3488, 0.8898], ["O", 0.4956, 0.9733, 0.7425], ["O", 0.6409, 0.936, 0.8994], ["O", 0.1892, 0.7963, 0.8973], ["O", 0.5413, 0.5191, 0.7646], ["Si", 0.875, 0.6198, 0.535], ["O", 0.3908, 0.5424, 0.6651], ["Si", 0.8963, 0.8564, 0.5299], ["Si", 0.1422, 0.4006, 0.5642], ["Si", 0.2594, 0.2268, 0.8723], ["O", 0.2668, 0.2311, 0.5152], ["Si", 0.0365, 0.2614, 0.8956], ["O", 0.7997, 0.6924, 0.81], ["O", 0.6258, 0.9404, 0.6047], ["O", 0.6963, 0.3704, 0.767], ["O", 0.9996, 0.516, 0.9405], ["O", 0.7768, 0.546, 0.953], ["O", 0.7668, 0.0051, 0.9554], ["O", 0.1455, 0.5845, 0.8878], ["O", 0.1225, 0.9652, 0.9541], ["Si", 0.0992, 0.5977, 0.934], ["O", 0.3593, 0.3867, 0.4757], ["Si", 0.3856, 0.3763, 0.9187], ["O", 0.5866, 0.6152, 0.9873], ["Si", 0.5569, 0.0885, 0.7538], ["O", 0.2049, 0.1145, 0.6497], ["Si", 0.9276, 0.3967, 0.5186], ["Ta", 0.0923, 0.1494, 0.6855], ["O", 0.949, 0.9283, 0.4963], ["O", 0.7281, 0.5521, 0.7294], ["O", 0.3712, 0.8441, 0.558], ["O", 0.494, 0.554, 0.5083], ["O", 0.4596, 0.3208, 0.5411], ["O", 0.0579, 0.4144, 0.5272], ["Si", 0.2839, 0.5177, 0.692], ["O", 0.4511, 0.2901, 0.6509], ["O", 0.9826, 0.0956, 0.6492], ["O", 0.914, 0.3217, 0.4801], ["O", 0.5556, 0.6442, 0.6995], ["O", 0.0602, 0.23, 0.942], ["Si", 0.094, 0.0687, 0.8518], ["O", 0.5777, 0.2317, 0.9534], ["O", 0.3744, 0.4084, 0.965], ["O", 0.0406, 0.6738, 0.6255], ["Si", 0.4207, 0.2567, 0.7982], ["O", 0.6553, 0.4973, 0.83], ["O", 0.9779, 0.828, 0.5675], ["O", 0.563, 0.1064, 0.5651], ["O", 0.6191, 0.1249, 0.6409], ["O", 0.1202, 0.1044, 0.4924], ["O", 0.6857, 0.0584, 0.7613], ["Si", 0.2892, 0.7931, 0.8665], ["Si", 0.8278, 0.8849, 0.9501], ["O", 0.9768, 0.4913, 0.6597], ["O", 0.1127, 0.6339, 0.4719], ["O", 0.6036, 0.7112, 0.5497], ["O", 0.7239, 0.3635, 0.9114], ["O", 0.8588, 0.385, 0.7125], ["O", 0.8731, 0.3666, 0.5609], ["O", 0.1678, 0.4294, 0.7623], ["Si", 0.8032, 0.2938, 0.5924], ["O", 0.3268, 0.4642, 0.8897], ["Si", 0.7323, 0.7813, 0.783], ["O", 0.3373, 0.2442, 0.8343], ["Si", 0.9251, 0.3738, 0.6705], ["Si", 0.7363, 0.4195, 0.7238], ["O", 0.6552, 0.653, 0.476], ["O", 0.8457, 0.9705, 0.6153], ["O", 0.2768, 0.8307, 0.7457], ["O", 0.0053, 0.1507, 0.8705], ["Si", 0.2178, 0.5499, 0.7745], ["O", 0.2697, 0.3883, 0.6961], ["Si", 0.6152, 0.295, 0.9122], ["O", 0.612, 0.0794, 0.9932], ["O", 0.2659, 0.4196, 0.5492], ["O", 0.2581, 0.5307, 0.8198], ["Si", 0.5539, 0.0512, 0.6083], ["Si", 0.2959, 0.0255, 0.6295], ["O", 0.7476, 0.7753, 0.6062], ["O", 0.732, 0.7941, 0.946], ["O", 0.3788, 0.8779, 0.8842], ["O", 0.4724, 0.0214, 0.9326], ["O", 0.5501, 0.1585, 0.4886], ["O", 0.4869, 0.143, 0.7897], ["O", 0.0465, 0.7238, 0.9466], ["O", 0.8979, 0.0076, 0.7775], ["Si", 0.4195, 0.8988, 0.9299], ["O", 0.0246, 0.0668, 0.5729], ["O", 0.8553, 0.7362, 0.5108], ["Ta", 0.1504, 0.1354, 0.551], ["O", 0.09, 0.0687, 0.8032], ["O", 0.843, 0.5549, 0.8789], ["O", 0.3643, 0.7109, 0.6155], ["O", 0.9097, 0.8803, 0.9129], ["O", 0.6359, 0.1723, 0.8909], ["O", 0.0232, 0.288, 0.6769], ["O", 0.2555, 0.8989, 0.622], ["O", 0.3345, 0.8825, 0.9652], ["O", 0.9959, 0.627, 0.5537], ["O", 0.1521, 0.6676, 0.7758], ["Si", 0.0787, 0.5525, 0.6394], ["Si", 0.38, 0.8493, 0.5096], ["Ta", 0.5875, 0.2342, 0.5355], ["O", 0.6728, 0.2949, 0.586], ["O", 0.8937, 0.8658, 0.9909], ["Ta", 0.4752, 0.6623, 0.6511], ["O", 0.3313, 0.2555, 0.9114], ["O", 0.1275, 0.2703, 0.5762], ["O", 0.447, 0.8033, 0.6781], ["O", 0.647, 0.7164, 0.8801], ["Si", 0.5555, 0.6697, 0.5069], ["O", 0.1987, 0.5816, 0.9641], ["Si", 0.6821, 0.6753, 0.5856], ["O", 0.5136, 0.345, 0.8097], ["O", 0.7825, 0.8512, 0.7452], ["O", 0.8816, 0.5179, 0.5044], ["Ta", 0.5756, 0.2513, 0.6695]]}, "definitions": "The barrier for holes is the channel's valence edge less the insulator's, and that for electrons is the insulator's conduction edge less the channel's. By our own rule, the glass's valence edge passes over one filled level for every 20 anions, which in oxides usually puts it 0.2 to 0.7 eV under the highest, and with nitrogen can put it further. Its conduction edge passes over up to as many empty levels that are spread over fewer than ten atoms.", "run_times": ["r²SCAN and HSE06 on the channel's crystal in our DFT code (8 atoms): 64 s on 16 vCPUs (AMD EPYC).", "melt, quench and vibrations of the glass with PET-MAD, 6 runs (124 atoms): 1,035 to 2,204 s each on 4 vCPUs (AMD EPYC, Intel Xeon).", "r²SCAN relaxation of the glass in our DFT code, 6 runs (124 atoms): 179 to 843 s each on 16 vCPUs (AMD EPYC).", "levels of the glass in our DFT code, once with HSE06 and twice with dielectric-dependent PBE0, 6 runs (124 atoms): 319 to 1,192 s each on 16 vCPUs (AMD EPYC, Intel Xeon).", "melt and quench of the insulator on the channel with PET-MAD, 10 runs (255 atoms): 961 to 4,937 s each on 16 vCPUs (AMD EPYC, Intel Xeon).", "r²SCAN relaxation of the stack in our DFT code, 10 runs (255 atoms): 377 to 817 s each on 16 vCPUs (AMD EPYC, Intel Xeon)."]}